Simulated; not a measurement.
{"formula": "MnScF7", "space_group": "P2_1", "property": "band gap", "method": {"name": "HSE06, without phonons or spin–orbit coupling", "program": "dft", "known_error": "In our tests on 44 magnetic insulators of 3d metals, HSE06 missed the measured gap, mostly an edge of absorption, by 0.7 eV on average, and was usually too wide."}, "notes": ["Whether the gap is direct is judged in the zone of the magnetic cell, which is twice as large as the crystal's primitive cell and folds its bands.", "Excitations within a partly filled d shell can absorb light far below this gap.", "The remaining notes are on the crystal's structure and ground state.", "r²SCAN+U can choose the wrong magnetic order, or give one to a crystal that really has none."], "values": {"band_gap_eV": 4.72, "gap_type": "indirect, but nearly direct", "least_direct_gap_eV": 4.74, "sizes_of_the_largest_moments_within_atomic_spheres_μB": {"Mn": 2.45}}, "structure": {"cell": {"a": 5.523, "b": 5.192, "c": 7.9, "beta": 107.87}, "sites": [["Mn", "2a", 0.1562, 0, 0.2721], ["Sc", "2a", 0.3765, 0.0069, 0.7981], ["F", "2a", 0.0812, 0.9878, 0.0411], ["F", "2a", 0.036, 0.214, 0.731], ["F", "2a", 0.1217, 0.6986, 0.7435], ["F", "2a", 0.2297, 0.001, 0.5146], ["F", "2a", 0.3514, 0.2863, 0.2848], ["F", "2a", 0.432, 0.7968, 0.2992], ["F", "2a", 0.4687, 0.2759, 0.9921]], "relaxed_in": "r²SCAN+U (U = 1.7 eV on Mn)", "starting_structure": "a guess, made by putting other elements into another crystal's structure, and relaxing or resizing it with learned potentials"}, "ground_state": {"method": "r²SCAN+U", "program": "dft", "energy_above_hull_meV_per_atom": 0, "band_gap_eV": 3.08, "magnetic_order": "antiferromagnetic"}, "run_times": {"this_property": ["HSE06 single point with band energies (36 atoms, 12 k-points, bands at 7 k-points, spin-polarised): 3.3 min on 16 vCPUs (AMD EPYC)."]}}